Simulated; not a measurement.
{"formula": "TaRu", "space_group": "Pmma", "property": "electric field gradients and quadrupole couplings", "method": {"name": "r²SCAN", "program": "dft", "known_error": "In our tests on 74 crystals, 83 quadrupole couplings of various elements lay typically 10% from the measured ones, and within 25% four times in five, though small ones can be far off."}, "notes": ["The gradients are for atoms at rest. Vzz is the tensor's principal value of largest size. A coupling is the size of eQVzz/h, for the isotope's tabulated quadrupole moment Q (Stone, IAEA, INDC(NDS)-0833, 2021). A site's number counts its element's sites in the structure's order.", "Spin–orbit coupling is left out, which can move the gradients at and beside Ta. In our tests it moved some heavy elements' by next to nothing, and Bi's in Bi₂Se₃ by over half."], "caution": "Some of these results are doubtful; see the notes after them.", "values": {"sites": {"Ta1": {"Vzz_1e21_V_per_m2": 7.27, "asymmetry": 0.33, "isotope": "181Ta", "quadrupole_coupling_size_MHz": 558, "highest_NQR_line_MHz": 118}, "Ta2": {"Vzz_1e21_V_per_m2": -3.94, "asymmetry": 0.57, "isotope": "181Ta", "quadrupole_coupling_size_MHz": 302, "highest_NQR_line_MHz": 62.5}, "Ru1": {"Vzz_1e21_V_per_m2": 3.13, "asymmetry": 0.22, "Vzz_axis": "along c", "isotope": "101Ru", "quadrupole_coupling_size_MHz": 34.8, "highest_NQR_line_MHz": 10.3}, "Ru2": {"Vzz_1e21_V_per_m2": -5.47, "asymmetry": 0.05, "Vzz_axis": "at 65° to its shortest bond (to Ta)", "isotope": "101Ru", "quadrupole_coupling_size_MHz": 60.8, "highest_NQR_line_MHz": 18.2}}}, "structure": {"cell": {"a": 13.654, "b": 3.049, "c": 4.534}, "sites": [["Ta", "2e", 0.25, 0, 0.1858], ["Ta", "4i", 0.0773, 0, 0.6985], ["Ru", "2f", 0.25, 0.5, 0.682], ["Ru", "4j", 0.0933, 0.5, 0.1876]], "relaxed_in": "r²SCAN", "starting_structure": "a calculated one from the Open Quantum Materials Database"}, "ground_state": {"method": "r²SCAN", "program": "dft", "energy_above_hull_meV_per_atom": 27, "magnetic_order": "none"}, "notes_on_the_results": {"notes": ["By Löwdin's projections, Ru1's d orbitals hold 7.32 electrons, and dxy + dx²−y² − (dxz + dyz)/2 − dz² is +0.05, with z along the axis of Vzz; Ru2's d orbitals hold 7.33 electrons, and dxy + dx²−y² − (dxz + dyz)/2 − dz² is −0.08, with z along the axis of Vzz. These counts move charge from anions to cations, so they compare only between sites with like neighbours, and to about 0.03 electron. A positive imbalance makes Vzz more positive, but uneven p orbitals, which aren't counted, often outweigh it.", "At Ta1 and Ta2, a coarser mesh of k-points may change the gradient by up to a quarter, or by 0.04 × 10²¹ V/m² where it is small.", "The remaining notes are on the crystal's structure and ground state.", "The crystal lies 27 meV per atom above another structure of this formula, one from our own calculations in space group P2/m."]}, "run_times": {"this_property": ["r²SCAN single point with electric field gradients (12 atoms, 1,056 k-points): 8 s on 16 vCPUs (AMD EPYC).", "r²SCAN single point with electric field gradients (12 atoms, 468 k-points): 46 s on 4 vCPUs (Intel Xeon).", "r²SCAN single point (12 atoms, 468 k-points): 67 s on 4 vCPUs (Intel Xeon).", "Together these used 9.7 vCPU-minutes."]}}